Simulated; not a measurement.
{"material": "amorphous SiO₂/largely crystalline HfO₂ with an oxide layer of 50% La and 50% Pm", "family": "dipole layers between amorphous silica and largely crystalline hafnia", "design": {"dopant": "La", "codopant": "Pm", "share": 50}, "added_cations_1e14_per_cm2": {"La": 3.63, "Pm": 3.63}, "method": "Learned potentials made this structure. NEP89 quenched the two films, and PET-MAD relaxed them, and then, with every mass set to 25 u, melted the middle of the stack at 5000 K, held it at 3200 K for 4.5 ps, cooled it to 1400 K in 9 ps and then to 100 K, and relaxed it. r²SCAN in our DFT code at 500 eV (PAW, Γ point, dipole correction) then relaxed it for up to 12 steps, towards 0.12 eV/Å. Atoms tagged 0 stayed where the potentials put them, and those tagged 2 moved as one body. The undoped stacks' and crystalline oxides' values were calculated beforehand in our DFT code, with the same PAW files. A threshold shift is the vacuum step of a blank, which is the same stack with a layer of HfO₂, less this stack's. The learned potential is poor for open 4f shells, so it melted La in place of Pm, and only the DFT relaxation tells the two apart. There Pm is trivalent, with its 4f electrons held in the core, so their levels are left out of the gap.", "check_against_measurements": "This method missed its check: for six elements, differences between mean shifts were 0.32 V off, where 0.25 was allowed and predicting no change gives 0.44. That supports a large change's direction, and not its size. The other quantities are unchecked. No measured shift was compared for Pm.", "limits": "There is no silicon channel, gate metal or fixed charge, and the layer was put at the interface by hand. The potentials have no explicit long-range electrostatics. PET-MAD's energies favour large dipoles more than r²SCAN's do, so it probably exaggerates differences between layers. The slab's free faces can set its gap. The melt's height is fixed by an assumed volume for each oxide, which the added thickness mostly repeats.", "note": "This is one small glass. Its step scatters from glass to glass by 0.6 to 1.2 V, depending on the layer, so only the mean of many is a prediction. A state's shares are as our DFT code divides it among the atoms, and another division would give other shares.", "caution": "Some of these results are doubtful; see the notes after them.", "zero_of_the_shifts": "The blank only adds HfO₂ to HfO₂, which should shift nothing, yet its vacuum step lies 0.26 ± 0.05 V from that of the stack with no layer, for an unknown cause. So the zero of these shifts is unsure by about that much, and those from the blank were mostly more negative than the measured ones.", "threshold_shift_of_all_cells_V": {"mean": -0.675, "standard_error": 0.064, "cells": 128, "mean_from_the_stack_with_no_layer": -0.411}, "r2SCAN": {"vacuum_step_hafnia_less_silica_eV": -0.962, "slab_gap_eV": 4.079, "highest_filled_state_shares": {"O": 0.95, "Si": 0.01, "Hf": 0.01, "La": 0.0, "Pm": 0.03}, "lowest_empty_state_shares": {"O": 0.42, "Si": 0.0, "Hf": 0.57, "La": 0.0, "Pm": 0.0}, "threshold_shift_V": -0.597, "largest_force_left_eV_per_angstrom": 0.119, "dopants": {"La": {"effective_coordination_number": 5.67, "oxygen_bond_angstrom": 2.456, "share_of_its_oxygens_on_Si": 0.52, "share_of_its_oxygens_on_Hf": 0.48}, "Pm": {"effective_coordination_number": 5.39, "oxygen_bond_angstrom": 2.383, "share_of_its_oxygens_on_Si": 0.47, "share_of_its_oxygens_on_Hf": 0.47}}, "Si_O_Si_bridges": 43, "oxygens_on_one_Si": 10, "O_O_bonds": 0}, "structure_from_the_learned_potentials": {"cell_angstrom": [10.5, 10.5, 29.0], "elements": "O O Si O O O O Si Si O O Si O O O Si O O Si Si Si O O Si O O O Si O O Si Si O O O O O Si Si O O O Si Si O O Si O O Si O O O O O O O O O Si O Si Si O O O O Si Si O O Si O Hf O Hf O Hf Hf O O Hf Hf O O O O Hf O O O O O O O Hf O Hf O Hf O Hf O O Hf O O Hf O O O Hf O Hf O O O O O Hf O O O Hf O O O O Hf Hf O Hf Hf Hf O O O Hf O O O O O Hf La O La La O Pm O O Pm O O O Pm O O La O Pm O O", "tags": "01110100010100111001001000001100110001001010111011101010000110101111011111221112112122221122211211111212211122222222111112111212122112122221122211111111111111111111", "positions_angstrom": [[2.293, 9.936, 7.124], [7.796, 0.639, 10.029], [9.394, 4.987, 13.21], [6.927, 2.267, 15.174], [10.026, 10.475, 7.329], [7.989, 9.307, 12.753], [7.614, 9.796, 6.02], [3.198, 8.731, 6.53], [0.568, 2.601, 8.597], [3.188, 0.941, 12.031], [9.346, 1.275, 5.232], [4.156, 10.168, 11.626], [1.461, 1.271, 8.605], [9.196, 4.045, 5.364], [1.36, 4.805, 17.756], [6.466, 6.72, 9.627], [10.436, 5.272, 11.94], [6.15, 9.936, 8.176], [1.002, 10.329, 8.023], [7.049, 4.459, 11.388], [3.392, 6.002, 7.406], [3.493, 7.612, 7.682], [7.919, 4.525, 12.76], [0.441, 7.893, 5.729], [5.853, 1.203, 6.214], [0.282, 7.858, 7.371], [1.754, 5.787, 7.472], [6.083, 5.442, 6.671], [7.139, 8.124, 10.146], [5.242, 0.243, 10.535], [0.398, 6.431, 8.181], [9.341, 2.633, 6.153], [7.421, 5.561, 10.283], [3.784, 2.931, 10.46], [2.081, 8.043, 5.457], [0.166, 2.857, 7.055], [4.703, 9.292, 6.048], [3.045, 4.157, 9.701], [6.062, 10.117, 6.559], [10.09, 9.16, 5.148], [2.698, 3.272, 12.94], [6.029, 2.026, 8.675], [4.439, 5.938, 11.544], [9.2, 10.286, 5.924], [0.912, 9.476, 9.521], [1.534, 3.743, 9.258], [1.45, 9.231, 11.081], [9.614, 5.577, 7.585], [9.176, 1.678, 12.098], [3.783, 2.459, 12.048], [9.773, 2.448, 9.57], [6.267, 6.156, 8.114], [6.646, 7.115, 12.566], [4.55, 5.86, 6.204], [1.178, 7.662, 11.74], [10.116, 6.56, 5.217], [7.469, 5.895, 5.898], [5.995, 3.833, 6.675], [8.076, 2.392, 7.132], [6.299, 0.558, 9.363], [4.986, 6.788, 10.296], [9.087, 5.544, 6.009], [8.633, 1.939, 10.61], [3.85, 4.76, 8.375], [9.138, 7.477, 11.496], [3.022, 5.309, 10.899], [4.997, 9.638, 12.867], [10.474, 6.731, 11.208], [6.465, 2.39, 7.157], [7.41, 3.025, 10.767], [0.364, 6.417, 9.717], [7.641, 8.07, 11.762], [5.743, 6.788, 19.47], [8.101, 0.009, 19.498], [4.65, 0.543, 21.843], [8.142, 1.805, 23.421], [7.978, 0.432, 17.538], [10.175, 8.289, 18.374], [2.836, 3.224, 17.231], [6.388, 2.956, 23.85], [10.17, 3.906, 14.102], [7.759, 6.573, 19.801], [9.888, 4.391, 22.319], [6.611, 4.409, 20.228], [4.649, 5.793, 21.837], [9.895, 0.515, 23.796], [1.138, 0.548, 21.838], [4.644, 7.053, 23.419], [6.906, 1.853, 19.537], [6.604, 5.716, 15.396], [9.897, 8.206, 23.848], [8.145, 8.521, 22.035], [4.647, 8.52, 22.03], [9.908, 6.828, 19.757], [6.232, 10.067, 15.287], [4.643, 1.805, 23.422], [9.608, 1.572, 19.465], [6.257, 0.986, 16.58], [2.973, 4.724, 15.538], [8.446, 3.292, 19.233], [1.589, 7.148, 15.146], [1.139, 1.806, 23.42], [9.636, 7.637, 16.597], [1.139, 3.272, 22.029], [1.141, 7.056, 23.415], [0.491, 10.146, 17.895], [4.514, 2.418, 16.403], [10.403, 1.484, 16.948], [6.398, 0.515, 23.793], [4.642, 3.267, 22.027], [2.891, 5.763, 23.781], [9.895, 9.643, 22.322], [8.137, 5.799, 21.838], [2.89, 4.386, 22.316], [8.139, 3.272, 22.031], [1.133, 5.796, 21.835], [2.898, 10.143, 20.085], [2.81, 4.874, 20.262], [9.959, 4.257, 20.192], [2.564, 6.396, 16.76], [1.641, 7.318, 18.478], [2.892, 8.203, 23.847], [9.12, 3.069, 17.326], [5.02, 1.21, 19.812], [8.106, 5.262, 18.401], [6.392, 5.763, 23.795], [9.986, 9.676, 20.185], [6.392, 8.205, 23.852], [4.712, 4.914, 19.586], [6.398, 9.638, 22.324], [8.15, 0.548, 21.84], [1.064, 0.554, 19.689], [0.988, 5.537, 19.589], [6.39, 4.39, 22.321], [10.121, 0.436, 15.191], [9.89, 2.957, 23.848], [2.892, 0.514, 23.789], [8.143, 7.053, 23.423], [2.891, 2.955, 23.847], [4.004, 5.141, 17.786], [8.12, 8.409, 18.91], [1.144, 8.523, 22.025], [9.888, 5.764, 23.791], [2.895, 9.639, 22.322], [4.4, 8.561, 18.781], [4.018, 6.452, 13.012], [0.687, 1.684, 13.473], [1.944, 5.434, 13.579], [4.205, 2.881, 19.143], [8.703, 5.296, 16.186], [5.488, 4.687, 11.792], [1.586, 1.994, 18.436], [5.288, 3.93, 14.762], [5.195, 2.351, 12.828], [4.05, 7.728, 16.671], [3.077, 9.17, 10.962], [5.583, 7.861, 14.479], [9.394, 6.36, 14.064], [0.811, 10.075, 12.299], [10.199, 8.577, 14.488], [6.262, 9.881, 20.237], [6.95, 0.808, 13.264], [4.971, 0.238, 18.092], [1.396, 2.346, 15.94]]}, "structure_after_r2SCAN": {"cell_angstrom": [10.5, 10.5, 29.0], "elements": "O O Si O O O O Si Si O O Si O O O Si O O Si Si Si O O Si O O O Si O O Si Si O O O O O Si Si O O O Si Si O O Si O O Si O O O O O O O O O Si O Si Si O O O O Si Si O O Si O Hf O Hf O Hf Hf O O Hf Hf O O O O Hf O O O O O O O Hf O Hf O Hf O Hf O O Hf O O Hf O O O Hf O Hf O O O O O Hf O O O Hf O O O O Hf Hf O Hf Hf Hf O O O Hf O O O O O Hf La O La La O Pm O O Pm O O O Pm O O La O Pm O O", "tags": "01110100010100111001001000001100110001001010111011101010000110101111011111221112112122221122211211111212211122222222111112111212122112122221122211111111111111111111", "positions_angstrom": [[2.293, 9.936, 7.124], [7.766, 0.646, 10.036], [9.369, 5.03, 13.087], [6.996, 2.336, 14.875], [10.026, 10.475, 7.329], [8.035, 9.354, 12.657], [7.614, 9.796, 6.02], [3.198, 8.731, 6.53], [0.568, 2.601, 8.597], [3.182, 0.925, 11.984], [9.346, 1.275, 5.232], [4.142, 10.151, 11.583], [1.461, 1.271, 8.605], [9.196, 4.045, 5.364], [1.472, 4.954, 17.454], [6.466, 6.78, 9.594], [10.348, 5.261, 11.771], [6.15, 9.936, 8.176], [1.002, 10.329, 8.023], [7.053, 4.499, 11.299], [3.392, 6.002, 7.406], [3.493, 7.612, 7.682], [7.891, 4.536, 12.687], [0.441, 7.893, 5.729], [5.853, 1.203, 6.214], [0.282, 7.858, 7.371], [1.754, 5.787, 7.472], [6.083, 5.442, 6.671], [7.098, 8.21, 10.068], [5.201, 0.24, 10.484], [0.398, 6.431, 8.181], [9.341, 2.633, 6.153], [7.442, 5.633, 10.235], [3.784, 2.918, 10.387], [2.081, 8.043, 5.457], [0.166, 2.857, 7.055], [4.703, 9.292, 6.048], [3.036, 4.163, 9.686], [6.062, 10.117, 6.559], [10.09, 9.16, 5.148], [2.692, 3.28, 12.811], [6.029, 2.026, 8.675], [4.46, 5.983, 11.488], [9.2, 10.286, 5.924], [0.911, 9.469, 9.503], [1.517, 3.752, 9.261], [1.437, 9.221, 11.057], [9.614, 5.577, 7.585], [9.085, 1.711, 12.076], [3.788, 2.443, 11.966], [9.772, 2.432, 9.558], [6.267, 6.156, 8.114], [6.689, 7.154, 12.458], [4.55, 5.86, 6.204], [1.126, 7.673, 11.769], [10.116, 6.56, 5.217], [7.469, 5.895, 5.898], [5.995, 3.833, 6.675], [8.076, 2.392, 7.132], [6.284, 0.559, 9.35], [4.975, 6.834, 10.234], [9.087, 5.544, 6.009], [8.6, 1.965, 10.574], [3.85, 4.76, 8.375], [9.136, 7.572, 11.274], [3.038, 5.332, 10.869], [5.03, 9.643, 12.795], [10.446, 6.756, 11.141], [6.465, 2.39, 7.157], [7.415, 3.088, 10.641], [0.512, 6.469, 9.703], [7.654, 8.135, 11.665], [5.847, 6.959, 19.15], [8.205, 0.178, 19.177], [4.749, 0.724, 21.513], [8.241, 1.985, 23.092], [8.125, 0.596, 17.219], [10.294, 8.441, 18.071], [2.923, 3.349, 16.927], [6.487, 3.136, 23.521], [10.168, 4.011, 14.023], [7.862, 6.79, 19.495], [9.987, 4.571, 21.99], [6.716, 4.556, 19.904], [4.748, 5.973, 21.508], [9.994, 0.695, 23.466], [1.238, 0.729, 21.509], [4.743, 7.233, 23.089], [6.984, 2.008, 19.157], [6.659, 5.803, 15.208], [9.997, 8.386, 23.519], [8.244, 8.701, 21.706], [4.746, 8.7, 21.701], [10.02, 7.003, 19.457], [6.335, 10.128, 15.091], [4.742, 1.986, 23.092], [9.709, 1.748, 19.076], [6.36, 1.117, 16.308], [3.116, 4.818, 15.273], [8.515, 3.486, 18.918], [1.611, 7.194, 14.904], [1.239, 1.986, 23.091], [9.695, 7.707, 16.358], [1.238, 3.453, 21.7], [1.24, 7.236, 23.086], [0.616, 10.292, 17.601], [4.625, 2.56, 16.126], [10.415, 1.638, 16.724], [6.498, 0.695, 23.464], [4.741, 3.447, 21.697], [2.991, 5.944, 23.451], [9.994, 9.823, 21.993], [8.237, 5.979, 21.509], [2.99, 4.566, 21.987], [8.239, 3.452, 21.702], [1.233, 5.976, 21.506], [3.021, 10.315, 19.772], [2.907, 5.017, 19.941], [10.061, 4.421, 19.868], [2.665, 6.516, 16.467], [1.776, 7.472, 18.18], [2.991, 8.383, 23.517], [9.152, 3.285, 17.008], [5.096, 1.345, 19.481], [8.216, 5.467, 18.123], [6.492, 5.944, 23.465], [10.087, 9.859, 19.875], [6.491, 8.385, 23.523], [4.814, 5.055, 19.271], [6.497, 9.819, 21.995], [8.249, 0.728, 21.511], [1.183, 0.713, 19.374], [1.091, 5.696, 19.277], [6.49, 4.57, 21.992], [10.151, 0.539, 15.003], [9.989, 3.137, 23.519], [2.991, 0.694, 23.46], [8.243, 7.233, 23.093], [2.99, 3.135, 23.517], [4.113, 5.315, 17.497], [8.229, 8.601, 18.592], [1.244, 8.703, 21.695], [9.988, 5.945, 23.461], [2.994, 9.819, 21.992], [4.471, 8.694, 18.445], [4.078, 6.511, 12.954], [0.699, 1.78, 13.352], [1.944, 5.471, 13.391], [4.312, 3.032, 18.825], [8.748, 5.471, 15.952], [5.493, 4.717, 11.709], [1.69, 2.17, 18.174], [5.403, 4.013, 14.525], [5.213, 2.363, 12.709], [4.153, 7.859, 16.312], [3.061, 9.125, 10.964], [5.629, 7.915, 14.347], [9.391, 6.456, 13.842], [0.793, 10.096, 12.244], [10.23, 8.697, 14.22], [6.361, 10.051, 19.912], [6.929, 0.819, 13.118], [5.036, 0.365, 17.772], [1.444, 2.452, 15.691]]}, "notes_on_the_results": {"known_limit": "Where our DFT code holds a lanthanide's 4f shell in the core, it uses pslibrary's PAW files with an added f projector. That projector was set by agreement with VASP, so a repeat in VASP isn't wholly independent. "}, "run_times": ["melt and quench of 2 cells with the learned potential PET-MAD, 64 runs (164 atoms): 2,078 to 4,706 s each on 4 vCPUs (AMD EPYC, Intel Xeon).", "r²SCAN relaxation in our DFT code, 128 runs (164 atoms): 149 to 1,070 s each on 16 vCPUs (AMD EPYC, Intel Xeon).", "HSE06 single point in our DFT code, 4 runs (164 atoms): 526 to 915 s each on 16 vCPUs (AMD EPYC, Intel Xeon)."]}